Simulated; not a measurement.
{"property": "capture of carriers at a defect's level", "host": "rutile SnO₂", "formula": "SnO2", "space_group": "P4_2/mnm", "defect": "a vacancy of O", "symbol": "v_O", "level": "(+1/0)", "series": ["Capture at the levels of v_O in rutile SnO₂", "Capture at the (+1/0) level of v_O in rutile SnO₂, alone and with a neighbouring defect", "Capture at the (+1/0) level of defects on a site of O in rutile SnO₂", "Capture at the (+1/0) level of a vacancy on an anion's site, in several hosts"], "method": "Every value is calculated by DFT, and not measured, in our plane-wave PAW DFT code. Each is under its method's name: the screened hybrid HSE06; DD-r²SCAN, which is r²SCAN with a share of 1/ε∞ = 0.243 of unscreened exact exchange; the middle-range hybrid HISS; or plain r²SCAN, whose gap is too narrow. The cell has 120 sites, on r²SCAN's lattice, with one mean-value k-point and smooth cutoffs centred on 510 eV (HSE06 and HISS) and 540 eV (DD-r²SCAN and r²SCAN). Each charge's start came from a search of many sites, shapes and spins in r²SCAN and HSE06, on an earlier build. HSE06 relaxed those starts. To find two states that a downhill path joins, one charge's structure is then given the other charge and relaxed. Each method relaxed both states at those spins, and followed each along the line through the minima, with closed shells kept unpolarised. Lower electronic states were searched for at both minima's structures, and not at the other points. The points take a looser SCF tolerance than the default, which moved a test's energy by under 0.2 meV. Where the carrier leaves its orbital on the defect, the difference of the two curves is extended as a straight line. Levels have Kumagai and Oba's correction (Phys. Rev. B 89, 195205), and count from that method's own band edges. The ions beyond the cell are added, as a second vibration that a point charge displaces, to the relaxation energies, Huang–Rhys factors, light, barriers and cross-sections. Cross-sections follow Alkauskas, Yan and Van de Walle (Phys. Rev. B 90, 075202), on each method's anharmonic curves. All take HSE06's electron–phonon coupling with the bands within 26 meV of the edge, uncorrected for the cell's charge, and a point charge's Sommerfeld factor at HSE06's harmonic mean mass. That analysis is by our own code. There is no spin–orbit coupling, dispersion term, vibrational entropy or narrowing of the gap by vibrations.", "lab_check": {"result": "This kind missed most of the marks that were set before it was compared with measurements. Only its levels passed. The figures are HSE06's, mostly for Si, Ge and GaN, and no gate oxide or silicon nitride was checked.", "levels": "Passed in HSE06 and DD-r²SCAN, and missed in the other two. 55 of 57 were found, and missed by 0.13 eV on average (10% of the gap), and by up to 0.67. DD-r²SCAN's missed by 0.13, HISS's by 0.18 and r²SCAN's by 0.28. Differences within a host missed by 0.14 eV, which is 90% of their mean size, though those over 0.2 eV had the right sign in 93% of pairs. The only three in oxides (Ga₂O₃ and ZnO) were all about 0.4 eV too shallow (34 to 71% of their depth). HSE06's gaps of GaN and AlN are 8% too narrow, and the other hybrids' 5 to 16% too wide. Oxides' gaps may be further off.", "relaxation_energies": "Missed. 20 were too large by 0.17 eV on average (53% of the measured mean), as an offset and not a factor, and the other hybrids' were larger still. In GaN about 0.07 eV of that comes from how the measured ones are defined. Changes within a host were good to 28%, and those over 0.1 eV had the right sign in 96% of pairs. Ten phonon energies were 37% too low, largely as they leave out the ions beyond the cell.", "light": "Missed. All 16 energies were too low, by 0.45 eV on average (17%; DD-r²SCAN's missed by 12% and HISS's by 11%) and by up to 1.3 in ZnO, though changes over 0.2 eV within a host all had the right sign. Ten widths in GaN were within 11% on average, but their order was unreliable.", "cross_sections": "Missed badly. 30 of 44 got a value. The 16 that release under three times their relaxation energy were off by a median factor of 10, and by up to 10⁵. The other 14 were off by a median factor of about 6,000, and by up to 10¹⁰ or more, nearly all too low, as were all 7 at attractive centres.", "barriers": "Missed. The cross-sections' own had a value for only 11, which missed by 0.02 eV on average, or as much as their size. Of the 16 classical barriers on the curves, 8 were under 0.1 eV, and the rest were 0.12 to 2.3 eV. So a high barrier or a small cross-section here doesn't show that the real capture is slow."}, "known_error": "A random sample, of 69 levels of 25 defects, was repeated in HSE06 in a cell about twice as large, at one k-point. In gaps over 2 eV the levels moved by 0.3% of the gap on average, the relaxation energies by 1.5% of their mean and the barriers by 5% of theirs. In narrower gaps those were 1.3%, 7% and 27%, the last mostly in a few cases. Cross-sections typically moved under twofold, but at worst by over 10⁵ (in Ge). By the later, fuller set of those repeats, about one in nine distances between the minima, and one in seven Huang–Rhys factors, moved by 10% or more. Searching 26 crossings in all coordinates changed their barriers by about 20% of their mean, and lowered 5 by over 0.1 eV. In a small cell, VASP's HSE06 repeated 172 sums of the two relaxation energies to 0.3% of their mean in the wider gaps, and to 0.5% in the narrower. In one more it ended in another electronic state, and was 55% higher. A barrier that rests on an extended curve is rough. Searching 61 defects again, with three times the random moves, found a lower state at 7 of their 183 stable charges (4%).", "definitions": "Q is the mass-weighted distance along the straight line from the higher charge's minimum (x = 0) to the lower's (x = 1). A charge's relaxation energy is its energy at the other's structure above its own minimum. Its phonon energy is from the cell's curvature along Q about that minimum, and its Huang–Rhys factor counts the phonons in its relaxation. A barrier on the curves is the least classical energy at which the two states meet, with the carrier at its band's edge. Tunnelling or a crossing off the line can make a real activation energy far lower, and a repulsive centre's field adds to it. Marcus's is (released − λ)²/4λ, for the mean relaxation energy λ, where the two are within twofold. A capture is inverted if it releases more than the final charge's relaxation energy. Light's energies are vertical ones, between the level and that band's edge. They're given where they lie in the gap and both charges keep the carrier on the defect, and don't show that it glows. A width is at half height, for a Gaussian. It takes one vibration along the line for all those in the cell, and so is narrower than they would give wherever soft and stiff ones both take part. A cross-section is for direct capture by many phonons alone, into one final structure, and is the coefficient over √(3kT/m), with the density-of-states mass. It leaves out capture through excited or hydrogen-like states, other vibrations, Auger capture and light, so a real one can be far larger. The carrier is taken to be in its band, though many oxides trap holes by themselves. A host's atom between the sites, with an empty site beside it, has sometimes just swung aside by about 1 Å, with its bonds whole. A small v is a vacancy.", "band_gap_eV": {"HSE06": 2.86, "DD-r²SCAN": 3.99, "HISS": 4.05, "r²SCAN": 1.78}, "level_above_valence_band_eV": {"HSE06": 2.48, "DD-r²SCAN": 3.13, "HISS": 3.26, "r²SCAN": 1.53}, "distance_between_the_minima_u½Å": {"HSE06": 3.5, "DD-r²SCAN": 3.43, "HISS": 3.47, "r²SCAN": 3.46}, "longest_move_of_an_atom_Å": {"HSE06": 0.16, "DD-r²SCAN": 0.16, "HISS": 0.17, "r²SCAN": 0.17}, "part_of_each_relaxation_energy_from_ions_beyond_the_cell_eV": 0.28, "states": [{"charge": 1, "net_spin_μB": 1, "structure_in_HSE06": "A 3-fold site of O is empty.", "relaxation_energy_eV": {"HSE06": 0.94, "DD-r²SCAN": 1.02, "HISS": 1.1, "r²SCAN": 0.85}, "phonon_energy_meV": {"HSE06": 19, "DD-r²SCAN": 22, "HISS": 23, "r²SCAN": 18}, "Huang_Rhys_factor": {"HSE06": 38.0, "DD-r²SCAN": 38.0, "HISS": 40.0, "r²SCAN": 35.0}}, {"charge": 0, "net_spin_μB": 0, "structure_in_HSE06": "A 3-fold site of O is empty.", "relaxation_is_a_rough_one_from_an_extended_curve_in": "HSE06 and r²SCAN", "relaxation_energy_eV": {"HSE06": 0.71, "DD-r²SCAN": 0.78, "HISS": 0.86, "r²SCAN": 0.63}, "phonon_energy_meV": {"HSE06": 20, "DD-r²SCAN": 22, "HISS": 23, "r²SCAN": 19}, "Huang_Rhys_factor": {"HSE06": 25.0, "DD-r²SCAN": 26.0, "HISS": 29.0, "r²SCAN": 23.0}}], "electron_capture": {"reaction": "v_O(+1) + e⁻ → v_O(0)", "centre": "attractive", "energy_released_eV": {"HSE06": 0.38, "DD-r²SCAN": 0.85, "HISS": 0.79, "r²SCAN": 0.25}, "barrier_rests_on_an_extended_curve_in": "HSE06 and DD-r²SCAN", "barrier_on_the_curves_eV": {"HSE06": 0.04, "DD-r²SCAN": 0.0, "HISS": 0.0, "r²SCAN": 0.07}, "Marcus's_barrier_eV": {"HSE06": 0.06, "DD-r²SCAN": 0.0, "HISS": 0.01, "r²SCAN": 0.08}, "emitted_light_eV": {"DD-r²SCAN": 0.08}, "absorbed_light_that_frees_the_carrier_eV": {"HSE06": 1.33, "DD-r²SCAN": 1.87, "HISS": 1.89, "r²SCAN": 1.09}, "doubts_on_the_cross_section": "A value over 1.9e-13 cm² passes what s-wave scattering allows at 300 K, so it only shows that the capture is very fast.", "direct_multiphonon_cross_section_at_300_K_cm²": {"HSE06": 7.1e-13, "DD-r²SCAN": 3.5e-12, "HISS": 3.3e-12, "r²SCAN": 2.7e-13}, "its_range_among_the_hybrids_in_decades": 0.7, "in_HSE06": {"coupling_eV_per_u½Å": 0.2, "coupling_taken_at": "v_O(0)", "Sommerfeld_factor_at_300_K": 7.0, "coefficient_at_300_K_cm³_per_s": 1.7e-05, "cross_section_cm²": {"150 K": 1.1e-12, "450 K": 5.5e-13}, "its_activation_energy_near_300_K_eV": -0.02}}, "hole_capture": {"reaction": "v_O(0) + h⁺ → v_O(+1)", "centre": "neutral", "energy_released_eV": {"HSE06": 2.48, "DD-r²SCAN": 3.13, "HISS": 3.26, "r²SCAN": 1.53}, "Marcus's_barrier_eV": {"HSE06": 0.83, "DD-r²SCAN": 1.4, "HISS": 1.33, "r²SCAN": 0.21}, "emitted_light_eV": {"HSE06": 1.54, "DD-r²SCAN": 2.12, "HISS": 2.16, "r²SCAN": 0.68}, "its_width_at_0_K_eV": {"HSE06": 0.46, "DD-r²SCAN": 0.48, "HISS": 0.49, "r²SCAN": 0.44}, "absorbed_light_that_frees_the_carrier_eV": {"DD-r²SCAN": 3.91}, "doubts_on_the_cross_section": "The coupling along the line is very weak, as it is where symmetry forbids it, so other vibrations, or a band just past the edge, may carry the capture.", "direct_multiphonon_cross_section_at_300_K_cm²": {"HSE06": "under 1e-24", "DD-r²SCAN": "under 1e-24", "HISS": "under 1e-24", "r²SCAN": 2.8e-22}, "in_HSE06": {"coupling_eV_per_u½Å": 0.0001, "coupling_taken_at": "v_O(0)", "Sommerfeld_factor_at_300_K": 1.0}}, "agreement_between_methods": {"the_level_lies": {"in the gap's upper half": "HSE06, DD-r²SCAN, HISS and r²SCAN"}, "the_lower_barrier_on_the_curves_is": {"the electron's": "HSE06, DD-r²SCAN, HISS and r²SCAN"}, "the_electron's_capture_is": {"not inverted": "HSE06, HISS and r²SCAN", "inverted": "DD-r²SCAN"}, "the_hole's_capture_is": {"inverted": "HSE06, DD-r²SCAN, HISS and r²SCAN"}, "range_of_λ_among_the_hybrids_as_percent_of_its_mean": 18}, "atoms_in_HSE06": {"orbital_that_takes_the_carrier": "By Löwdin's projections at x = 0.5 and one k-point, which can make like atoms differ, it has 16% on Sn1 (mostly p), 16% on Sn2 (mostly p), 10% on Sn3 (mostly p) and 7% on O1 (mostly p), and 11% on the half of the atoms that is furthest from the defect.", "bonds_and_near_distances_that_change_most_Å_from_+1_to_0": ["Sn3–Sn2 3.979 → 3.680", "Sn1–Sn3 3.979 → 3.680", "Sn1–Sn2 3.333 → 3.119", "O3–Sn2 2.007 → 2.082", "Sn1–O2 2.007 → 2.082", "Sn4–O1 2.122 → 2.050", "Sn3–O4 1.976 → 2.045", "Sn2–O1 2.049 → 2.080", "Sn1–O1 2.049 → 2.080"], "shortest_distances_between_a_vacancy's_neighbours_Å": ["Sn–Sn 3.33 → 3.12 (3.20 in the perfect crystal)", "Sn–Sn 3.98 → 3.68 (3.73 in the perfect crystal)", "Sn–Sn 3.98 → 3.68 (3.73 in the perfect crystal)"], "columns": "atom | place at x = 0, in Å from the defect's middle | move to x = 1, in Å | moments at x = 0 and 1, in μB | Bader charges likewise", "nearest_atoms": ["Sn1 | 0.98 0.98 -1.67 | -0.09 -0.09 0.11 | 0.18 0.00 | 2.35 2.14", "Sn2 | 0.98 0.98 1.67 | -0.09 -0.09 -0.11 | 0.18 0.00 | 2.35 2.14", "Sn3 | -1.57 -1.57 0.00 | 0.11 0.11 0.00 | 0.11 0.00 | 2.45 2.33", "O1 | 1.82 1.83 0.00 | 0.04 0.04 0.00 | 0.07 0.00 | -1.29 -1.30", "O2 | 1.86 1.87 -3.23 | -0.04 -0.04 0.07 | 0.00 0.00 | -1.32 -1.32", "O3 | 1.86 1.87 3.23 | -0.04 -0.04 -0.07 | 0.00 0.00 | -1.32 -1.32", "O4 | -2.97 -2.97 0.00 | 0.07 0.06 0.00 | 0.00 0.00 | -1.32 -1.32", "Sn4 | 3.32 3.32 0.00 | -0.01 -0.01 0.00 | 0.02 0.00 | 2.62 2.62"]}, "curves_in_HSE06": {"columns": "x | Q in u½Å | the cell's energy in eV above its own minimum, of v_O(+1) | of v_O(0). Brackets mark a point that the curve leaves out, as one charge's electrons are changing their state there or before it, and a dash one that wasn't obtained.", "points": ["-2.43 | -8.52 | 2.633 | –", "-1.98 | -6.95 | 1.605 | (2.403)", "-1.17 | -4.11 | 0.526 | (1.241)", "-0.48 | -1.69 | 0.110 | (0.700)", "0.00 | 0.00 | 0.000 | (0.394)", "0.25 | 0.88 | 0.037 | 0.249", "0.50 | 1.75 | 0.154 | 0.123", "0.75 | 2.63 | 0.360 | 0.034", "1.00 | 3.50 | 0.661 | 0.000", "1.52 | 5.32 | 1.598 | 0.184", "1.92 | 6.72 | 2.614 | 0.626", "2.34 | 8.19 | 3.930 | 1.418", "2.76 | 9.68 | (5.183) | 2.616"]}, "host_crystal": {"primitive_cell_Å": ["0.0000 0.0000 3.2007", "4.7596 0.0000 0.0000", "0.0000 4.7596 0.0000"], "supercell_matrix": [[-2, 2, -1], [2, -1, -2], [-2, -2, 1]], "nearest_image_Å": 12.4, "means_over_directions_in_r²SCAN": {"optical_permittivity": 4.12, "static_permittivity": 11.2, "mean_longitudinal_optical_phonon_meV": 79}, "masses_of_one_band_and_valley_in_HSE06": {"electron": {"density_of_states": 0.23, "harmonic_mean": 0.23}, "hole": {"density_of_states": 1.4, "harmonic_mean": 1.4}}}, "run_times": ["HSE06 relaxation and search for lower electronic states in our DFT code, 3 runs (119 atoms): 17 to 18 s each on one H100.", "HSE06 in our DFT code: both charges' relaxations, the points of both curves, and the searches for lower electronic states (119 atoms): 113 s on one H100.", "HSE06 relaxation of the perfect supercell, and band edges in the primitive cell, in our DFT code (120 atoms): 16 s on one H200.", "HSE06 electron–phonon couplings with the band edges in our DFT code (119 atoms): 91 s on one H100.", "DD-r²SCAN in our DFT code: both charges' relaxations, the points of both curves, and the searches for lower electronic states (119 atoms): 173 s on one H100.", "DD-r²SCAN relaxation of the perfect supercell, and band edges in the primitive cell, in our DFT code (120 atoms): 12 s on one H200.", "HISS in our DFT code: both charges' relaxations, the points of both curves, and the searches for lower electronic states (119 atoms): 151 s on one H100.", "HISS relaxation of the perfect supercell, and band edges in the primitive cell, in our DFT code (120 atoms): 22 s on one H200.", "r²SCAN in our DFT code: both charges' relaxations, the points of both curves, and the searches for lower electronic states (119 atoms): 541 s on 32 vCPUs (AMD EPYC 9755).", "r²SCAN relaxation of the perfect supercell, and band edges in the primitive cell, in our DFT code (120 atoms): 14 s on 32 vCPUs (Intel Xeon)."]}